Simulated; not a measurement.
{"series": "Core levels after adsorption of Hacac on Ru(0001)", "what_changes": "how the surface is ended", "about": "These values are gathered from the members' own records, and the series may have further members that aren't given here. A pair of members is compared in the methods that have both. The methods disagree on it if two put it in opposite orders, each by more than any stated margin, and it's otherwise too close to tell if one is within that margin. Signs are counted likewise. A percentage is null where the mean size is within the margin. Agreement between methods doesn't show that they're right.", "quantities": [{"quantity": "O 1s binding energy from the Fermi level, in eV", "methods_and_checks": ["Plane-wave PAW DFT in VASP 6.6.1, as the difference of total energies with and without a core hole, corrected on a surface for the hole's periodic images. Each functional takes the same structure, which r²SCAN+rVV10 in our DFT code relaxed, mostly from a learned potential's proposal. Each element's binding energies are tied to one measured line, so the functionals' agreement on their size shows little, and it's their changes between members that test them. The runs have a frozen core, and on our test molecules r²SCAN's 2p shifts of Al, Si, P and S were on average 6 to 7% larger than all-electron PySCF's, by up to 0.6 eV, and some metals' were off by as large a share or more. A small shift whose initial- and final-state parts nearly cancel can be off by a larger one. A member with unlike atoms of an element gives the sort that its note names. Unless the quantity names an element, that atom can be of another element from one member to the next, as the one that binds comes first. Outside metals each face has its own zero, its vacuum level, so a change of binding energy between faces includes that of their potentials, and spectra wouldn't show it as it stands. Members can differ in their site and coverage, and their own records have the known errors."], "members": [{"member": "bare Ru(0001)", "note": "1s of O in Hacac, bonded to C, and to Ru of the surface; its sort is unchecked against measurements", "r²SCAN": 531.13, "RPBE": 531.12, "PBEsol": 531.28}, {"member": "Ru(0001), with a quarter layer of O in hcp hollows (2×2)", "note": "1s of O in Hacac, bonded to C, and to Ru of the surface; its sort is unchecked against measurements", "r²SCAN": 531.51, "RPBE": 531.42, "PBEsol": 531.58}], "agreement": {"margin": 0.1, "all methods": {"on_each_member's_sign": {"agree": 2, "disagree": 0}, "on_each_pair's_order": {"agree": 1, "disagree": 0}}, "RPBE against r²SCAN": {"on_each_member's_sign": {"agree": 2, "disagree": 0}, "on_each_pair's_order": {"agree": 1, "disagree": 0}, "mean_difference": -0.05, "mean_absolute_difference_as_percent_of_the_mean_size": 0.0, "mean_absolute_difference_in_changes_between_members_as_percent_of_their_mean_size": 21.1}, "PBEsol against r²SCAN": {"on_each_member's_sign": {"agree": 2, "disagree": 0}, "on_each_pair's_order": {"agree": 1, "disagree": 0}, "mean_difference": 0.11, "mean_absolute_difference_as_percent_of_the_mean_size": 0.0, "mean_absolute_difference_in_changes_between_members_as_percent_of_their_mean_size": 21.1}}}, {"quantity": "shift from free Hacac's O bonded to C, in eV", "methods_and_checks": ["Plane-wave PAW DFT in VASP 6.6.1, as the difference of total energies with and without a core hole, corrected on a surface for the hole's periodic images. Each functional takes the same structure, which r²SCAN+rVV10 in our DFT code relaxed, mostly from a learned potential's proposal. Each element's binding energies are tied to one measured line, so the functionals' agreement on their size shows little, and it's their changes between members that test them. The runs have a frozen core, and on our test molecules r²SCAN's 2p shifts of Al, Si, P and S were on average 6 to 7% larger than all-electron PySCF's, by up to 0.6 eV, and some metals' were off by as large a share or more. A small shift whose initial- and final-state parts nearly cancel can be off by a larger one. A member with unlike atoms of an element gives the sort that its note names. Unless the quantity names an element, that atom can be of another element from one member to the next, as the one that binds comes first. Outside metals each face has its own zero, its vacuum level, so a change of binding energy between faces includes that of their potentials, and spectra wouldn't show it as it stands. Members can differ in their site and coverage, and their own records have the known errors."], "members": [{"member": "bare Ru(0001)", "note": "1s of O in Hacac, bonded to C, and to Ru of the surface; counted from free Hacac's O bonded to C; its sort is unchecked against measurements", "RPBE": -1.15, "PBEsol": -0.87}, {"member": "Ru(0001), with a quarter layer of O in hcp hollows (2×2)", "note": "1s of O in Hacac, bonded to C, and to Ru of the surface; counted from free Hacac's O bonded to C; its sort is unchecked against measurements", "r²SCAN": -0.49, "RPBE": -0.69, "PBEsol": -0.44}]}, {"quantity": "C 1s binding energy from the Fermi level, in eV", "methods_and_checks": ["Plane-wave PAW DFT in VASP 6.6.1, as the difference of total energies with and without a core hole, corrected on a surface for the hole's periodic images. Each functional takes the same structure, which r²SCAN+rVV10 in our DFT code relaxed, mostly from a learned potential's proposal. Each element's binding energies are tied to one measured line, so the functionals' agreement on their size shows little, and it's their changes between members that test them. The runs have a frozen core, and on our test molecules r²SCAN's 2p shifts of Al, Si, P and S were on average 6 to 7% larger than all-electron PySCF's, by up to 0.6 eV, and some metals' were off by as large a share or more. A small shift whose initial- and final-state parts nearly cancel can be off by a larger one. A member with unlike atoms of an element gives the sort that its note names. Unless the quantity names an element, that atom can be of another element from one member to the next, as the one that binds comes first. Outside metals each face has its own zero, its vacuum level, so a change of binding energy between faces includes that of their potentials, and spectra wouldn't show it as it stands. Members can differ in their site and coverage, and their own records have the known errors."], "members": [{"member": "bare Ru(0001)", "note": "1s of C in Hacac, bonded to O and 2 C, and to Ru of the surface; its sort is unchecked against measurements", "r²SCAN": 285.99, "RPBE": 285.95, "PBEsol": 286.11}, {"member": "Ru(0001), with a quarter layer of O in hcp hollows (2×2)", "note": "1s of C in Hacac, bonded to O and 2 C; its sort is unchecked against measurements", "r²SCAN": 285.87, "RPBE": 285.7, "PBEsol": 285.86}], "agreement": {"margin": 0.1, "all methods": {"on_each_member's_sign": {"agree": 2, "disagree": 0}, "on_each_pair's_order": {"agree": 1, "disagree": 0}}, "RPBE against r²SCAN": {"on_each_member's_sign": {"agree": 2, "disagree": 0}, "on_each_pair's_order": {"agree": 1, "disagree": 0}, "mean_difference": -0.105, "mean_absolute_difference_as_percent_of_the_mean_size": 0.0, "mean_absolute_difference_in_changes_between_members_as_percent_of_their_mean_size": 108.3}, "PBEsol against r²SCAN": {"on_each_member's_sign": {"agree": 2, "disagree": 0}, "on_each_pair's_order": {"agree": 1, "disagree": 0}, "mean_difference": 0.055, "mean_absolute_difference_as_percent_of_the_mean_size": 0.0, "mean_absolute_difference_in_changes_between_members_as_percent_of_their_mean_size": 108.3}}}, {"quantity": "shift from free Hacac's C bonded to O and 2 C, in eV", "methods_and_checks": ["Plane-wave PAW DFT in VASP 6.6.1, as the difference of total energies with and without a core hole, corrected on a surface for the hole's periodic images. Each functional takes the same structure, which r²SCAN+rVV10 in our DFT code relaxed, mostly from a learned potential's proposal. Each element's binding energies are tied to one measured line, so the functionals' agreement on their size shows little, and it's their changes between members that test them. The runs have a frozen core, and on our test molecules r²SCAN's 2p shifts of Al, Si, P and S were on average 6 to 7% larger than all-electron PySCF's, by up to 0.6 eV, and some metals' were off by as large a share or more. A small shift whose initial- and final-state parts nearly cancel can be off by a larger one. A member with unlike atoms of an element gives the sort that its note names. Unless the quantity names an element, that atom can be of another element from one member to the next, as the one that binds comes first. Outside metals each face has its own zero, its vacuum level, so a change of binding energy between faces includes that of their potentials, and spectra wouldn't show it as it stands. Members can differ in their site and coverage, and their own records have the known errors."], "members": [{"member": "bare Ru(0001)", "note": "1s of C in Hacac, bonded to O and 2 C, and to Ru of the surface; counted from free Hacac's C bonded to O and 2 C (the mean of 2 such atoms, at 292.87 eV in r²SCAN); its sort is unchecked against measurements", "r²SCAN": -1.83, "RPBE": -1.82, "PBEsol": -1.57}, {"member": "Ru(0001), with a quarter layer of O in hcp hollows (2×2)", "note": "1s of C in Hacac, bonded to O and 2 C; counted from free Hacac's C bonded to O and 2 C (the mean of 2 such atoms, at 292.87 eV in r²SCAN); its sort is unchecked against measurements", "r²SCAN": -1.79, "RPBE": -1.91, "PBEsol": -1.69}], "agreement": {"margin": 0.1, "all methods": {"on_each_member's_sign": {"agree": 2, "disagree": 0}, "on_each_pair's_order": {"agree": 0, "disagree": 0, "too_close_to_tell": 1}}, "RPBE against r²SCAN": {"on_each_member's_sign": {"agree": 2, "disagree": 0}, "on_each_pair's_order": {"agree": 0, "disagree": 0, "too_close_to_tell": 1}, "mean_difference": -0.055, "mean_absolute_difference_as_percent_of_the_mean_size": 3.6, "mean_absolute_difference_in_changes_between_members_as_percent_of_their_mean_size": null}, "PBEsol against r²SCAN": {"on_each_member's_sign": {"agree": 2, "disagree": 0}, "on_each_pair's_order": {"agree": 0, "disagree": 0, "too_close_to_tell": 1}, "mean_difference": 0.18, "mean_absolute_difference_as_percent_of_the_mean_size": 9.9, "mean_absolute_difference_in_changes_between_members_as_percent_of_their_mean_size": null}}}, {"quantity": "shift from free Hacac's O bonded to H and C, in eV", "methods_and_checks": ["Plane-wave PAW DFT in VASP 6.6.1, as the difference of total energies with and without a core hole, corrected on a surface for the hole's periodic images. Each functional takes the same structure, which r²SCAN+rVV10 in our DFT code relaxed, mostly from a learned potential's proposal. Each element's binding energies are tied to one measured line, so the functionals' agreement on their size shows little, and it's their changes between members that test them. The runs have a frozen core, and on our test molecules r²SCAN's 2p shifts of Al, Si, P and S were on average 6 to 7% larger than all-electron PySCF's, by up to 0.6 eV, and some metals' were off by as large a share or more. A small shift whose initial- and final-state parts nearly cancel can be off by a larger one. A member with unlike atoms of an element gives the sort that its note names. Unless the quantity names an element, that atom can be of another element from one member to the next, as the one that binds comes first. Outside metals each face has its own zero, its vacuum level, so a change of binding energy between faces includes that of their potentials, and spectra wouldn't show it as it stands. Members can differ in their site and coverage, and their own records have the known errors."], "members": [{"member": "bare Ru(0001)", "note": "1s of O in Hacac, bonded to H and C, and to Ru of the surface; counted from free Hacac's O bonded to H and C; its sort is unchecked against measurements", "r²SCAN": -0.99, "RPBE": -1.09, "PBEsol": -0.85}, {"member": "Ru(0001), with a quarter layer of O in hcp hollows (2×2)", "note": "1s of O in Hacac, bonded to H and C; counted from free Hacac's O bonded to H and C; its sort is unchecked against measurements", "r²SCAN": -0.31, "RPBE": -0.46, "PBEsol": -0.34}], "agreement": {"margin": 0.1, "all methods": {"on_each_member's_sign": {"agree": 2, "disagree": 0}, "on_each_pair's_order": {"agree": 1, "disagree": 0}}, "RPBE against r²SCAN": {"on_each_member's_sign": {"agree": 2, "disagree": 0}, "on_each_pair's_order": {"agree": 1, "disagree": 0}, "mean_difference": -0.125, "mean_absolute_difference_as_percent_of_the_mean_size": 19.2, "mean_absolute_difference_in_changes_between_members_as_percent_of_their_mean_size": 7.4}, "PBEsol against r²SCAN": {"on_each_member's_sign": {"agree": 2, "disagree": 0}, "on_each_pair's_order": {"agree": 1, "disagree": 0}, "mean_difference": 0.055, "mean_absolute_difference_as_percent_of_the_mean_size": 13.1, "mean_absolute_difference_in_changes_between_members_as_percent_of_their_mean_size": 25.0}}}, {"quantity": "shift from free Hacac's C bonded to H and 2 C, in eV", "methods_and_checks": ["Plane-wave PAW DFT in VASP 6.6.1, as the difference of total energies with and without a core hole, corrected on a surface for the hole's periodic images. Each functional takes the same structure, which r²SCAN+rVV10 in our DFT code relaxed, mostly from a learned potential's proposal. Each element's binding energies are tied to one measured line, so the functionals' agreement on their size shows little, and it's their changes between members that test them. The runs have a frozen core, and on our test molecules r²SCAN's 2p shifts of Al, Si, P and S were on average 6 to 7% larger than all-electron PySCF's, by up to 0.6 eV, and some metals' were off by as large a share or more. A small shift whose initial- and final-state parts nearly cancel can be off by a larger one. A member with unlike atoms of an element gives the sort that its note names. Unless the quantity names an element, that atom can be of another element from one member to the next, as the one that binds comes first. Outside metals each face has its own zero, its vacuum level, so a change of binding energy between faces includes that of their potentials, and spectra wouldn't show it as it stands. Members can differ in their site and coverage, and their own records have the known errors."], "members": [{"member": "bare Ru(0001)", "note": "1s of C in Hacac, bonded to H and 2 C, and to Ru of the surface; counted from free Hacac's C bonded to H and 2 C; its sort is unchecked against measurements", "r²SCAN": -0.67, "RPBE": -0.77, "PBEsol": -0.56}, {"member": "Ru(0001), with a quarter layer of O in hcp hollows (2×2)", "note": "1s of C in Hacac, bonded to H and 2 C; counted from free Hacac's C bonded to H and 2 C; its sort is unchecked against measurements", "r²SCAN": -0.58, "RPBE": -0.76, "PBEsol": -0.61}], "agreement": {"margin": 0.1, "all methods": {"on_each_member's_sign": {"agree": 2, "disagree": 0}, "on_each_pair's_order": {"agree": 0, "disagree": 0, "too_close_to_tell": 1}}, "RPBE against r²SCAN": {"on_each_member's_sign": {"agree": 2, "disagree": 0}, "on_each_pair's_order": {"agree": 0, "disagree": 0, "too_close_to_tell": 1}, "mean_difference": -0.14, "mean_absolute_difference_as_percent_of_the_mean_size": 22.4, "mean_absolute_difference_in_changes_between_members_as_percent_of_their_mean_size": null}, "PBEsol against r²SCAN": {"on_each_member's_sign": {"agree": 2, "disagree": 0}, "on_each_pair's_order": {"agree": 0, "disagree": 0, "too_close_to_tell": 1}, "mean_difference": 0.04, "mean_absolute_difference_as_percent_of_the_mean_size": 11.2, "mean_absolute_difference_in_changes_between_members_as_percent_of_their_mean_size": null}}}, {"quantity": "shift from free Hacac's C bonded to 3 H and C, in eV", "methods_and_checks": ["Plane-wave PAW DFT in VASP 6.6.1, as the difference of total energies with and without a core hole, corrected on a surface for the hole's periodic images. Each functional takes the same structure, which r²SCAN+rVV10 in our DFT code relaxed, mostly from a learned potential's proposal. Each element's binding energies are tied to one measured line, so the functionals' agreement on their size shows little, and it's their changes between members that test them. The runs have a frozen core, and on our test molecules r²SCAN's 2p shifts of Al, Si, P and S were on average 6 to 7% larger than all-electron PySCF's, by up to 0.6 eV, and some metals' were off by as large a share or more. A small shift whose initial- and final-state parts nearly cancel can be off by a larger one. A member with unlike atoms of an element gives the sort that its note names. Unless the quantity names an element, that atom can be of another element from one member to the next, as the one that binds comes first. Outside metals each face has its own zero, its vacuum level, so a change of binding energy between faces includes that of their potentials, and spectra wouldn't show it as it stands. Members can differ in their site and coverage, and their own records have the known errors."], "members": [{"member": "bare Ru(0001)", "note": "1s of C in Hacac, bonded to 3 H and C, and to Ru of the surface; counted from free Hacac's C bonded to 3 H and C (the one at 290.88 eV in r²SCAN, 1.50 Å from its heavy neighbour); its sort is unchecked against measurements", "r²SCAN": -0.82, "RPBE": -0.95, "PBEsol": -0.74}, {"member": "Ru(0001), with a quarter layer of O in hcp hollows (2×2)", "note": "1s of C in Hacac, bonded to 3 H and C; the mean of 1 at -1.00 and 1 at -0.06 in r²SCAN; counted from free Hacac's C bonded to 3 H and C (the one at 290.88 eV in r²SCAN, 1.50 Å from its heavy neighbour) and free Hacac's C bonded to 3 H and C (the one at 291.21 eV in r²SCAN, 1.49 Å from its heavy neighbour); its own record has a doubt; its sort is unchecked against measurements. With a hole in every cell the work function is under 2 eV, so the species probably draws too many electrons.", "r²SCAN": -0.53, "RPBE": -0.63, "PBEsol": -0.51}], "agreement": {"margin": 0.1, "all methods": {"on_each_member's_sign": {"agree": 2, "disagree": 0}, "on_each_pair's_order": {"agree": 1, "disagree": 0}}, "RPBE against r²SCAN": {"on_each_member's_sign": {"agree": 2, "disagree": 0}, "on_each_pair's_order": {"agree": 1, "disagree": 0}, "mean_difference": -0.115, "mean_absolute_difference_as_percent_of_the_mean_size": 17.0, "mean_absolute_difference_in_changes_between_members_as_percent_of_their_mean_size": 10.3}, "PBEsol against r²SCAN": {"on_each_member's_sign": {"agree": 2, "disagree": 0}, "on_each_pair's_order": {"agree": 1, "disagree": 0}, "mean_difference": 0.05, "mean_absolute_difference_as_percent_of_the_mean_size": 7.4, "mean_absolute_difference_in_changes_between_members_as_percent_of_their_mean_size": 20.7}}}, {"quantity": "shift from the substrate's own line, of a surface atom that the species has changed, in eV", "methods_and_checks": ["Plane-wave PAW DFT in VASP 6.6.1, as the difference of total energies with and without a core hole, corrected on a surface for the hole's periodic images. Each functional takes the same structure, which r²SCAN+rVV10 in our DFT code relaxed, mostly from a learned potential's proposal. Each element's binding energies are tied to one measured line, so the functionals' agreement on their size shows little, and it's their changes between members that test them. The runs have a frozen core, and on our test molecules r²SCAN's 2p shifts of Al, Si, P and S were on average 6 to 7% larger than all-electron PySCF's, by up to 0.6 eV, and some metals' were off by as large a share or more. A small shift whose initial- and final-state parts nearly cancel can be off by a larger one. A member with unlike atoms of an element gives the sort that its note names. Unless the quantity names an element, that atom can be of another element from one member to the next, as the one that binds comes first. Outside metals each face has its own zero, its vacuum level, so a change of binding energy between faces includes that of their potentials, and spectra wouldn't show it as it stands. Members can differ in their site and coverage, and their own records have the known errors."], "members": [{"member": "bare Ru(0001)", "note": "3d5/2 of surface Ru bonded to 9 Ru, and to O of the species; its sort is unchecked against measurements", "r²SCAN": -0.19, "RPBE": -0.18, "PBEsol": -0.15}, {"member": "Ru(0001), with a quarter layer of O in hcp hollows (2×2)", "note": "3d5/2 of surface Ru bonded to 9 Ru, and to O of the species; its sort is unchecked against measurements", "r²SCAN": -0.28, "RPBE": -0.26, "PBEsol": -0.22}], "agreement": {"margin": 0.1, "all methods": {"on_each_member's_sign": {"agree": 2, "disagree": 0}, "on_each_pair's_order": {"agree": 0, "disagree": 0, "too_close_to_tell": 1}}, "RPBE against r²SCAN": {"on_each_member's_sign": {"agree": 2, "disagree": 0}, "on_each_pair's_order": {"agree": 0, "disagree": 0, "too_close_to_tell": 1}, "mean_difference": 0.015, "mean_absolute_difference_as_percent_of_the_mean_size": 6.4, "mean_absolute_difference_in_changes_between_members_as_percent_of_their_mean_size": null}, "PBEsol against r²SCAN": {"on_each_member's_sign": {"agree": 2, "disagree": 0}, "on_each_pair's_order": {"agree": 0, "disagree": 0, "too_close_to_tell": 1}, "mean_difference": 0.05, "mean_absolute_difference_as_percent_of_the_mean_size": 21.3, "mean_absolute_difference_in_changes_between_members_as_percent_of_their_mean_size": null}}}]}